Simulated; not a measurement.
{"formula": "LiCo(PO4)F", "space_group": "P-1", "property": "band gap", "method": {"name": "HSE06, without phonons or spin–orbit coupling", "program": "dft", "known_error": "In our tests on 44 magnetic insulators of 3d metals, HSE06 missed the measured gap, mostly an edge of absorption, by 0.7 eV on average, and was usually too wide."}, "notes": ["Whether the gap is direct is judged in the zone of the magnetic cell, which is twice as large as the crystal's primitive cell and folds its bands.", "Excitations within a partly filled d shell can absorb light far below this gap.", "The remaining notes are on the crystal's structure and ground state.", "r²SCAN+U can choose the wrong magnetic order, or give one to a crystal that really has none."], "structure": {"cell": {"a": 5.099, "b": 5.276, "c": 7.27, "alpha": 110.36, "beta": 105.13, "gamma": 98.62}, "sites": [["Li", "2i", 0.0709, 0.4315, 0.8083], ["Co", "1a", 0, 0, 0], ["Co", "1h", 0.5, 0.5, 0.5], ["P", "2i", 0.4471, 0.1242, 0.7668], ["O", "2i", 0.2324, 0.767, 0.1131], ["O", "2i", 0.2921, 0.1522, 0.9271], ["O", "2i", 0.341, 0.3128, 0.6614], ["O", "2i", 0.3693, 0.8187, 0.6115], ["F", "2i", 0.132, 0.3312, 0.2688]], "relaxed_in": "r²SCAN+U (U = 2.3 eV on Co)", "starting_structure": "a calculated one from the Materials Project"}, "values": {"band_gap_eV": 2.88, "gap_type": "indirect, but nearly direct", "least_direct_gap_eV": 2.9, "sizes_of_the_largest_moments_within_atomic_spheres_μB": {"Co": 3.15, "O": 0.13}}, "ground_state": {"method": "r²SCAN+U", "program": "dft", "energy_above_hull_meV_per_atom": 18, "band_gap_eV": 1.59, "magnetic_order": "antiferromagnetic", "kind_of_order_is_decided_in_this_method": false}, "run_times": {"this_property": ["HSE06 single point with band energies (32 atoms, 3×3×3 k-mesh, bands at 11 k-points, spin-polarised): 77 s on 16 vCPUs (Intel Xeon)."]}}